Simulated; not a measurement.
{"formula": "C20H20MnN2O8", "space_group": "P-1", "property": "one free layer's structure and bands, and the energy to peel it off the crystal", "method": {"name": "r²SCAN+rVV10, with HSE06 for the gap that is marked so", "program": "dft", "known_error": "Layers with moments or a Hubbard U are all but untested against measurement, and in our tests of r²SCAN+rVV10 on others its exfoliation energies lay within the wide scatter of measurements for three crystals and 35% under the one measurement for a fourth, the gaps of 11 monolayers were on average a fifth narrower than tunnelling spectra give on a substrate (which itself narrows them), and the ionisation energies of three dichalcogenides were within 0.15 eV of the usual values on a substrate, so that with the narrow gaps their affinities came out 0.4 to 0.6 eV too large, while wide-gap BN's ionisation energy was 1.5 eV too small. Those tests were all without HSE06."}, "notes": ["The layers touch through hydrogen atoms and may be held by hydrogen bonds, which hold none of the crystals in our tests.", "Here k is in the reciprocal vectors of the layer's cell.", "The layer's values leave out spin–orbit coupling.", "The free layer keeps the order of spins that it has within the crystal, and no other was tried.", "The shortest contact between the crystal's layers is H–O.", "The layer was relaxed with about 14 Å of vacuum between its images, keeping its symmetry, and wasn't tested for distortions or unstable vibrations. Its cell is converged to about 0.3% by its stress, with any steps made between relaxations in fixed cells.", "The space group and the ground state are the bulk crystal's, as are the sizes of the errors in the later notes, though their warnings about the method hold for the layer too.", "The remaining notes are on the crystal's structure and ground state.", "Without a U, the gap in r²SCAN+rVV10 of a compound with moments on an open d shell can be several times too narrow.", "r²SCAN+rVV10 can choose the wrong magnetic order, or give one to a crystal that really has none."], "caution": "Some of these results are doubtful; see the notes after them.", "values": {"exfoliation_energy_meV_per_Å2": 19.4, "exfoliation_energy_meV_per_atom": 41, "layer_band_gap_eV": 0.74, "layer_gap_is_direct": null, "layer_least_direct_gap_within_one_spin_eV": 0.81, "layer_least_direct_gap_at": "Γ", "layer_band_gap_hse06_eV": 2.31, "layer_ionisation_energy_eV": 4.12, "layer_electron_affinity_eV": 3.39, "layer_magnetic_order": "ferromagnetic", "layer_net_moment_μB_per_formula_unit": 5.0, "layer_thickness_between_outermost_nuclei_Å": 5.37, "layer_strain_when_freed_percent": {"least": -6.3, "greatest": 5.2}, "layer_spacing_in_the_crystal_Å": 4.22, "shortest_contact_between_layers_Å": 1.87}, "structure": {"free_layer": {"layer_group_in_its_standard_setting": "p-1", "cell": {"a": 10.878, "b": 10.816, "gamma": 115.49}, "columns": ["element", "x", "y", "height_Å", "moment_within_its_sphere_μB"], "atoms": [["N", 0.8039, 0.8085, -0.025, 0.01], ["N", 0.1961, 0.1915, 0.025, 0.01], ["H", 0.9112, 0.008, -2.663, 0.0], ["H", 0.2405, 0.748, -2.555, 0.0], ["H", 0.0539, 0.0022, -2.506, 0.0], ["H", 0.0344, 0.6041, -2.254, 0.0], ["H", 0.8227, 0.4007, -1.731, 0.0], ["H", 0.3624, 0.8842, -1.626, 0.0], ["H", 0.3027, 0.5244, -0.649, 0.0], ["H", 0.4698, 0.6981, -0.598, 0.0], ["H", 0.6868, 0.9063, -0.594, 0.0], ["H", 0.0966, 0.3063, -0.586, 0.0], ["H", 0.9034, 0.6937, 0.586, 0.0], ["H", 0.3132, 0.0937, 0.594, 0.0], ["H", 0.5302, 0.3019, 0.598, 0.0], ["H", 0.6973, 0.4756, 0.649, 0.0], ["H", 0.6376, 0.1158, 1.626, 0.0], ["H", 0.1773, 0.5993, 1.731, 0.0], ["H", 0.9656, 0.3959, 2.254, 0.0], ["H", 0.9461, 0.9978, 2.506, 0.0], ["H", 0.7595, 0.252, 2.555, 0.0], ["H", 0.0888, 0.992, 2.663, 0.0], ["Mn", 0.0, 0.0, 0.0, 4.18], ["C", 0.2571, 0.8061, -1.625, 0.0], ["C", 0.1646, 0.8802, -1.598, 0.0], ["C", 0.021, 0.5593, -1.267, 0.0], ["C", 0.9012, 0.4447, -0.977, 0.0], ["C", 0.3118, 0.4325, -0.359, 0.0], ["C", 0.5627, 0.6901, -0.342, 0.0], ["C", 0.6839, 0.8076, -0.341, 0.0], ["C", 0.1951, 0.3103, -0.329, 0.0], ["C", 0.1209, 0.6151, -0.284, 0.0], ["C", 0.437, 0.4353, -0.004, 0.0], ["C", 0.563, 0.5647, 0.004, 0.0], ["C", 0.8791, 0.3849, 0.284, 0.0], ["C", 0.8049, 0.6897, 0.329, 0.0], ["C", 0.3161, 0.1924, 0.341, 0.0], ["C", 0.4373, 0.31, 0.342, 0.0], ["C", 0.6882, 0.5675, 0.359, 0.0], ["C", 0.0988, 0.5553, 0.977, 0.0], ["C", 0.979, 0.4407, 1.267, 0.0], ["C", 0.8354, 0.1198, 1.598, 0.0], ["C", 0.7429, 0.1939, 1.625, 0.0], ["O", 0.1511, 0.9294, -2.686, 0.0], ["O", 0.994, 0.0452, -2.153, 0.01], ["O", 0.2449, 0.7238, -0.485, 0.0], ["O", 0.1139, 0.888, -0.482, 0.02], ["O", 0.8861, 0.112, 0.482, 0.02], ["O", 0.7551, 0.2762, 0.485, 0.0], ["O", 0.006, 0.9548, 2.153, 0.01], ["O", 0.8489, 0.0706, 2.686, 0.0]], "relaxed_in": "r²SCAN+rVV10"}, "bulk_crystal": {"cell": {"a": 5.614, "b": 8.001, "c": 10.763, "alpha": 105.32, "beta": 96.96, "gamma": 98.8}, "sites": [["N", "2i", 0.0079, 0.2003, 0.1924], ["H", "2i", 0.1299, 0.7722, 0.3898], ["H", "2i", 0.1298, 0.9862, 0.6017], ["H", "2i", 0.2391, 0.5599, 0.2543], ["H", "2i", 0.265, 0.2445, 0.9419], ["H", "2i", 0.3107, 0.727, 0.8738], ["H", "2i", 0.3255, 0.5141, 0.6672], ["H", "2i", 0.3266, 0.1478, 0.2776], ["H", "2i", 0.3378, 0.3519, 0.4937], ["H", "2i", 0.3884, 0.5445, 0.117], ["H", "2i", 0.47, 0.1273, 0.9318], ["Mn", "1a", 0, 0, 0], ["C", "2i", 0.0026, 0.4382, 0.4359], ["C", "2i", 0.1302, 0.7159, 0.13], ["C", "2i", 0.1697, 0.706, 0.79], ["C", "2i", 0.1784, 0.5872, 0.6718], ["C", "2i", 0.1851, 0.2255, 0.2945], ["C", "2i", 0.1895, 0.3413, 0.4161], ["C", "2i", 0.2937, 0.8699, 0.4373], ["C", "2i", 0.292, 0.9909, 0.5565], ["C", "2i", 0.3229, 0.6354, 0.1945], ["C", "2i", 0.4957, 0.122, 0.6195], ["O", "2i", 0.0859, 0.3633, 0.8921], ["O", "2i", 0.209, 0.8574, 0.102], ["O", "2i", 0.3394, 0.1595, 0.9804], ["O", "2i", 0.4675, 0.2385, 0.7325]], "relaxed_in": "r²SCAN+rVV10", "starting_structure": "a measured one from the Crystallography Open Database"}}, "ground_state": {"method": "r²SCAN+rVV10", "program": "dft", "energy_above_hull_meV_per_atom": 194, "magnetic_order": "ferromagnetic", "kind_of_order_is_decided_in_this_method": false}, "notes_on_the_results": {"notes": ["The layer changes its shape when it's freed, with atoms moving by up to 0.9 Å.", "The layer's gap comes out indirect, with its valence top at k = (0.5, 0) and its conduction bottom at k = (0, 0.5), but by under 0.1 eV, too little for the method to settle.", "In HSE06, by the DFT code, at the same positions and without spin–orbit coupling, the layer's gap is 2.31 eV. The crystal's gap in HSE06 is 2.31 eV.", "The remaining notes are on the crystal's structure and ground state.", "The magnetic order is undecided, since the lowest states are too close to rank with confidence.", "The gap depends on the order: in r²SCAN+rVV10 and on the same k-points, another state, with opposed spins and no net moment, has a gap that is 0.07 eV wider."]}, "run_times": {"this_property": ["r²SCAN+rVV10 single point, 11 runs (51 atoms, spin-polarised): from 29 s (9 k-points, cell with vacuum) to 43 s (81 k-points) on 16 vCPUs (AMD EPYC), summing to 6.5 min.", "r²SCAN+rVV10 relaxation in a fixed cell, 10 runs (51 atoms, spin-polarised): from 64 s (9 k-points, cell with vacuum, 9 steps) to 1.9 min (9 k-points, cell with vacuum, 12 steps) on 16 vCPUs (AMD EPYC), summing to 16 min.", "r²SCAN+rVV10 single point with band energies, 2 runs (51 atoms, 9 k-points, spin-polarised, cell with vacuum): 2.3 min (bands at 63 k-points) and 2.5 min (bands at 86 k-points) on 16 vCPUs (AMD EPYC).", "HSE06 single point with band energies (51 atoms, 4 k-points, bands at 2 k-points, spin-polarised, cell with vacuum): 87 s on 32 vCPUs (AMD EPYC).", "HSE06 single point with band energies (51 atoms, 20 k-points, bands at 6 k-points, spin-polarised): 81 s on 16 vCPUs (AMD EPYC).", "Together these used 8.5 vCPU-hours."]}}